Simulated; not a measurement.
{"formula": "Cr3GaN", "space_group": "P-4m2", "property": "vacancy", "of": {"defect": "Cr vacancy", "site": ["Cr", "1a", 0, 0, 0], "charge": 0}, "method": {"name": "r²SCAN supercell, relaxed in a fixed cell", "program": "dft", "known_error": "In 25 pure metals the vacancy's energy was 0.3 eV from the measured one on average and up to 1.1 eV off; no alloy or metallic compound was checked, and of magnetic compounds only two oxides, whose O vacancies were 0.3 and 0.9 eV too high."}, "notes": ["It is in an antiferromagnetic supercell of 80 atoms that repeats every 11.2 Å.", "In the compound the chemical potential of Cr is at most its element's, and wherever it is lower, the vacancy costs less by as much.", "An element's sites are numbered in the order in which the structure lists them.", "The remaining notes are on the crystal's structure and ground state.", "A non-collinear magnetic order, of which none was calculated, may be lower.", "r²SCAN can give a metal moments that are too large, or that the real one lacks, and can choose the wrong order."], "values": {"formation_energy_with_its_atom_put_in_its_element_eV": 0.69, "the_same_with_no_atom_moved_eV": 1.01, "element_as": "antiferromagnetic bcc Cr (space group Im-3m)", "change_of_net_moment_muB": 3.8}, "structure": {"cell": {"a": 3.977, "c": 3.963}, "sites": [["Cr", "1a", 0, 0, 0], ["Cr", "2g", 0, 0.5, 0.4449], ["Ga", "1b", 0.5, 0.5, 0], ["N", "1d", 0, 0, 0.5]], "relaxed_in": "r²SCAN", "starting_structure": "a calculated one from the Materials Project"}, "ground_state": {"method": "r²SCAN", "program": "dft", "energy_above_hull_meV_per_atom": 45, "magnetic_order": "antiferromagnetic"}, "notes_on_the_results": {"notes": ["Of the sites that DFT relaxed, the cheapest is Cr1.", "Relaxing moves the nearest atoms: 2 N by 0.01 Å outwards.", "A learned potential (PET-OMat) finds the crystal itself ready to distort, which may be its own error, so DFT started from the undistorted crystal. Other minima weren't looked for, and one may be lower. Also relaxed: Cr2, 0.05 eV higher (its largest move is Ga's 0.10 Å).", "The remaining notes are on the crystal's structure and ground state.", "The crystal's relaxation began in space group Pm-3m with 5 atoms in the primitive cell, and didn't keep that symmetry."]}, "run_times": {"this_property": ["The learned potential PET-OMat, relaxations of a supercell with a vacancy (79 atoms, 2 defect positions): 64 s on 16 vCPUs (AMD EPYC).", "r²SCAN relaxation in a fixed cell, 3 runs (16 k-points, spin-polarised): from 99 s (79 atoms, 7 steps) to 3.3 min (79 atoms, 6 steps) on 16 vCPUs (Intel Xeon), summing to 6.8 min.", "r²SCAN single point, 2 runs (10 atoms, spin-polarised): 13 s (128 k-points) and 36 s (1,000 k-points) on 4 vCPUs (Intel Xeon 6975P-C).", "r²SCAN single point, 3 runs (79 atoms, spin-polarised): from 71 s (16 k-points) to 5.2 min (5×5×5 k-mesh) on 16 vCPUs (Intel Xeon), summing to 9.9 min.", "Together these used 4.8 vCPU-hours.", "Its runs, timed or not, include those on the perfect crystal, but not any shared ones behind its element's energy."]}}